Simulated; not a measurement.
{"material": "amorphous Sr₀.₈Mg₀.₂O₁ on GaN", "family": "amorphous insulators on GaN and silicon carbide", "design": {"channel": "GaN", "host": "Sr", "guest": "Mg", "share": 0.2, "nitrogen": 0}, "what": "one periodic stack of amorphous Sr₀.₈Mg₀.₂O₁ and GaN(0001), with two interfaces", "formula": "Ga120Mg11Sr44H18N120O64", "method": "Quenched from the melt with the learned potential PET-MAD, and partly relaxed in r²SCAN with the channel's inner planes held. The barriers use this stack's line-up, HSE06 edges for the channel, and dielectric-dependent PBE0 edges for the vibrating glass. The channel is two mirrored halves, whose backs are capped with hydrogen and face each other across a gap.", "check_against_measurements": {"summary": "Barriers for holes were compared with 18 photoemission values from three groups, mostly of simple oxides on GaN. A change of insulator within one group's values was 0.63 eV off, against 1.03 eV for predicting no change, but among the metal oxides alone it was hardly better than predicting no change. Barriers for electrons failed the same check (1.6 eV off, no better than no change), and oxynitrides, the interface's own dipole and the other properties are unchecked.", "properties": {"barrier for holes": {"bar": "missed, with an error in a change of 0.63 eV, where 0.5 was allowed and predicting no change gives 1.03", "least_change_taken_as_resolved": "0.65 eV"}}, "failed": {"barrier for electrons": "an error in a change of 1.63 eV, against a bar of 0.50 and 1.60 for predicting no change"}}, "known_limit": "Against 12 measured cases on GaN and SiC, ten of this method's conduction edges were within about 0.8 eV, as often high as low. MgO's was about 3 eV too low, and that of an oxide of Al and Ti 1.5 eV too high. So a change in the barrier for electrons between insulators was no better than predicting none.", "caveats": ["By our own rule, a cell is partly crystallised if its cations' strongest Bragg peak is over half a perfect crystal's. Glassy ones have 0.15 to 0.4 of it, and some lie between.", "The hybrid's gaps of these glasses can miss those of real films by about 2 eV either way. Silica's is 9.9 eV against a measured 8.9 (Afanas'ev and Stesmans, 2000), and MgO's barriers on GaN are 2.3 eV for holes and 0.1 for electrons, against a measured 1.2 and 2.8 (Supardan and colleagues, 2019)."], "quench_ps": 13.8, "partly_crystallised": false, "strongest_bragg_peak_of_the_cations": 0.246, "barriers_ev": {"electrons": 0.888, "holes": 0.542}, "r2scan_gap_at_one_k_point_ev": 0.958, "largest_force_left_ev_angstrom": 0.066, "structure_from_learned_potential": {"lattice_angstrom": [[9.567, 5.524, 0.0], [-9.567, 5.524, 0.0], [0.0, 0.0, 54.285]], "sites_fractional": [["Ga", 0.9979, 0.4994, 0.5183], ["Ga", 0.1673, 0.8324, 0.516], ["Ga", 0.0011, 0.003, 0.5177], ["Ga", 0.1698, 0.3359, 0.5099], ["Ga", 0.337, 0.6675, 0.5202], ["Ga", 0.3333, 0.1652, 0.5169], ["Ga", 0.5037, 0.5007, 0.5149], ["Ga", 0.6653, 0.8331, 0.5205], ["Ga", 0.5014, 0.9969, 0.5162], ["Ga", 0.6643, 0.3328, 0.5165], ["Ga", 0.831, 0.6685, 0.518], ["Ga", 0.8405, 0.1663, 0.5172], ["N", 0.1678, 0.6636, 0.5062], ["N", 0.3346, 0.9996, 0.5047], ["N", 0.1684, 0.1675, 0.5047], ["N", 0.3356, 0.5037, 0.5047], ["N", 0.4997, 0.8298, 0.5057], ["N", 0.4988, 0.3295, 0.5041], ["N", 0.6688, 0.6713, 0.5051], ["N", 0.8327, 0.9974, 0.5056], ["N", 0.6709, 0.1676, 0.5056], ["N", 0.8322, 0.5005, 0.5056], ["N", 0.0001, 0.8345, 0.5054], ["N", 0.0022, 0.3362, 0.5048], ["Ga", 0.1674, 0.666, 0.4699], ["Ga", 0.3337, 0.9998, 0.4689], ["Ga", 0.1666, 0.1645, 0.4683], ["Ga", 0.3355, 0.5031, 0.4684], ["Ga", 0.5005, 0.8323, 0.4698], ["Ga", 0.5, 0.3324, 0.4686], ["Ga", 0.6683, 0.6691, 0.4694], ["Ga", 0.8323, 0.9985, 0.4697], ["Ga", 0.6671, 0.1668, 0.4694], ["Ga", 0.8331, 0.5006, 0.4695], ["Ga", 0.9995, 0.833, 0.4694], ["Ga", 0.998, 0.3337, 0.4684], ["N", 0.0, 0.5, 0.4572], ["N", 0.1667, 0.8333, 0.4572], ["N", 0.0, 0.0, 0.4572], ["N", 0.1667, 0.3333, 0.4572], ["N", 0.3333, 0.6667, 0.4572], ["N", 0.3333, 0.1667, 0.4572], ["N", 0.5, 0.5, 0.4572], ["N", 0.6667, 0.8333, 0.4572], ["N", 0.5, 0.0, 0.4572], ["N", 0.6667, 0.3333, 0.4572], ["N", 0.8333, 0.6667, 0.4572], ["N", 0.8333, 0.1667, 0.4572], ["Ga", 0.0, 0.5, 0.4212], ["Ga", 0.1667, 0.8333, 0.4212], ["Ga", 0.0, 0.0, 0.4212], ["Ga", 0.1667, 0.3333, 0.4212], ["Ga", 0.3333, 0.6667, 0.4212], ["Ga", 0.3333, 0.1667, 0.4212], ["Ga", 0.5, 0.5, 0.4212], ["Ga", 0.6667, 0.8333, 0.4212], ["Ga", 0.5, 0.0, 0.4212], ["Ga", 0.6667, 0.3333, 0.4212], ["Ga", 0.8333, 0.6667, 0.4212], ["Ga", 0.8333, 0.1667, 0.4212], ["N", 0.1667, 0.6667, 0.4094], ["N", 0.3333, 1.0, 0.4094], ["N", 0.1667, 0.1667, 0.4094], ["N", 0.3333, 0.5, 0.4094], ["N", 0.5, 0.8333, 0.4094], ["N", 0.5, 0.3333, 0.4094], ["N", 0.6667, 0.6667, 0.4094], ["N", 0.8333, 1.0, 0.4094], ["N", 0.6667, 0.1667, 0.4094], ["N", 0.8333, 0.5, 0.4094], ["N", 0.0, 0.8333, 0.4094], ["N", 1.0, 0.3333, 0.4094], ["Ga", 0.1667, 0.6667, 0.3733], ["Ga", 0.3333, 1.0, 0.3733], ["Ga", 0.1667, 0.1667, 0.3733], ["Ga", 0.3333, 0.5, 0.3733], ["Ga", 0.5, 0.8333, 0.3733], ["Ga", 0.5, 0.3333, 0.3733], ["Ga", 0.6667, 0.6667, 0.3733], ["Ga", 0.8333, 1.0, 0.3733], ["Ga", 0.6667, 0.1667, 0.3733], ["Ga", 0.8333, 0.5, 0.3733], ["Ga", 0.0, 0.8333, 0.3733], ["Ga", 1.0, 0.3333, 0.3733], ["N", 0.0, 0.5, 0.3615], ["N", 0.1667, 0.8333, 0.3615], ["N", 0.0, 0.0, 0.3615], ["N", 0.1667, 0.3333, 0.3615], ["N", 0.3333, 0.6667, 0.3615], ["N", 0.3333, 0.1667, 0.3615], ["N", 0.5, 0.5, 0.3615], ["N", 0.6667, 0.8333, 0.3615], ["N", 0.5, 0.0, 0.3615], ["N", 0.6667, 0.3333, 0.3615], ["N", 0.8333, 0.6667, 0.3615], ["N", 0.8333, 0.1667, 0.3615], ["Ga", 0.0, 0.5, 0.3255], ["Ga", 0.1667, 0.8333, 0.3255], ["Ga", 0.0, 0.0, 0.3255], ["Ga", 0.1667, 0.3333, 0.3255], ["Ga", 0.3333, 0.6667, 0.3255], ["Ga", 0.3333, 0.1667, 0.3255], ["Ga", 0.5, 0.5, 0.3255], ["Ga", 0.6667, 0.8333, 0.3255], ["Ga", 0.5, 0.0, 0.3255], ["Ga", 0.6667, 0.3333, 0.3255], ["Ga", 0.8333, 0.6667, 0.3255], ["Ga", 0.8333, 0.1667, 0.3255], ["N", 0.1667, 0.6667, 0.3137], ["N", 0.3333, 1.0, 0.3137], ["N", 0.1667, 0.1667, 0.3137], ["N", 0.3333, 0.5, 0.3137], ["N", 0.5, 0.8333, 0.3137], ["N", 0.5, 0.3333, 0.3137], ["N", 0.6667, 0.6667, 0.3137], ["N", 0.8333, 1.0, 0.3137], ["N", 0.6667, 0.1667, 0.3137], ["N", 0.8333, 0.5, 0.3137], ["N", 0.0, 0.8333, 0.3137], ["N", 1.0, 0.3333, 0.3137], ["H", 0.3333, 1.0, 0.2949], ["H", 0.1667, 0.1667, 0.2949], ["H", 0.3333, 0.5, 0.2949], ["H", 0.5, 0.8333, 0.2949], ["H", 0.6667, 0.6667, 0.2949], ["H", 0.6667, 0.1667, 0.2949], ["H", 0.8333, 0.5, 0.2949], ["H", 0.0, 0.8333, 0.2949], ["H", 1.0, 0.3333, 0.2949], ["Ga", 0.9994, 0.4991, 0.0005], ["Ga", 0.1655, 0.8249, 0.9973], ["Ga", 0.0041, 0.9964, 0.9968], ["Ga", 0.1629, 0.3285, 0.9971], ["Ga", 0.3414, 0.6687, 0.9989], ["Ga", 0.342, 0.1815, 0.9999], ["Ga", 0.5003, 0.4967, 0.0088], ["Ga", 0.6735, 0.8259, 0.9982], ["Ga", 0.4973, 0.0036, 0.9967], ["Ga", 0.6703, 0.3514, 0.0029], ["Ga", 0.8139, 0.6409, 0.0047], ["Ga", 0.8295, 0.1649, 0.9979], ["N", 0.1723, 0.6658, 0.0113], ["N", 0.3283, 0.0008, 0.0098], ["N", 0.1662, 0.1649, 0.0107], ["N", 0.3307, 0.496, 0.0114], ["N", 0.5089, 0.8398, 0.0101], ["N", 0.5008, 0.3324, 0.0157], ["N", 0.6634, 0.666, 0.0151], ["N", 0.837, 0.9985, 0.0099], ["N", 0.6627, 0.1723, 0.0098], ["N", 0.8416, 0.4958, 0.0163], ["N", 0.9916, 0.82, 0.0091], ["N", 0.9984, 0.3297, 0.011], ["Ga", 0.1671, 0.667, 0.0472], ["Ga", 0.3329, 0.9998, 0.0465], ["Ga", 0.1662, 0.1666, 0.0469], ["Ga", 0.3295, 0.4993, 0.0481], ["Ga", 0.5019, 0.835, 0.0466], ["Ga", 0.4997, 0.3309, 0.0505], ["Ga", 0.6677, 0.6692, 0.0502], ["Ga", 0.8345, 0.0002, 0.0465], ["Ga", 0.6662, 0.1665, 0.0468], ["Ga", 0.8349, 0.499, 0.0504], ["Ga", 0.0006, 0.8331, 0.0467], ["Ga", 0.9993, 0.3324, 0.0469], ["N", 0.0, 0.5, 0.0596], ["N", 0.1667, 0.8333, 0.0596], ["N", 0.0, 0.0, 0.0596], ["N", 0.1667, 0.3333, 0.0596], ["N", 0.3333, 0.6667, 0.0596], ["N", 0.3333, 0.1667, 0.0596], ["N", 0.5, 0.5, 0.0596], ["N", 0.6667, 0.8333, 0.0596], ["N", 0.5, 0.0, 0.0596], ["N", 0.6667, 0.3333, 0.0596], ["N", 0.8333, 0.6667, 0.0596], ["N", 0.8333, 0.1667, 0.0596], ["Ga", 0.0, 0.5, 0.0957], ["Ga", 0.1667, 0.8333, 0.0957], ["Ga", 0.0, 0.0, 0.0957], ["Ga", 0.1667, 0.3333, 0.0957], ["Ga", 0.3333, 0.6667, 0.0957], ["Ga", 0.3333, 0.1667, 0.0957], ["Ga", 0.5, 0.5, 0.0957], ["Ga", 0.6667, 0.8333, 0.0957], ["Ga", 0.5, 0.0, 0.0957], ["Ga", 0.6667, 0.3333, 0.0957], ["Ga", 0.8333, 0.6667, 0.0957], ["Ga", 0.8333, 0.1667, 0.0957], ["N", 0.1667, 0.6667, 0.1075], ["N", 0.3333, 1.0, 0.1075], ["N", 0.1667, 0.1667, 0.1075], ["N", 0.3333, 0.5, 0.1075], ["N", 0.5, 0.8333, 0.1075], ["N", 0.5, 0.3333, 0.1075], ["N", 0.6667, 0.6667, 0.1075], ["N", 0.8333, 1.0, 0.1075], ["N", 0.6667, 0.1667, 0.1075], ["N", 0.8333, 0.5, 0.1075], ["N", 0.0, 0.8333, 0.1075], ["N", 1.0, 0.3333, 0.1075], ["Ga", 0.1667, 0.6667, 0.1435], ["Ga", 0.3333, 1.0, 0.1435], ["Ga", 0.1667, 0.1667, 0.1435], ["Ga", 0.3333, 0.5, 0.1435], ["Ga", 0.5, 0.8333, 0.1435], ["Ga", 0.5, 0.3333, 0.1435], ["Ga", 0.6667, 0.6667, 0.1435], ["Ga", 0.8333, 1.0, 0.1435], ["Ga", 0.6667, 0.1667, 0.1435], ["Ga", 0.8333, 0.5, 0.1435], ["Ga", 0.0, 0.8333, 0.1435], ["Ga", 1.0, 0.3333, 0.1435], ["N", 0.0, 0.5, 0.1553], ["N", 0.1667, 0.8333, 0.1553], ["N", 0.0, 0.0, 0.1553], ["N", 0.1667, 0.3333, 0.1553], ["N", 0.3333, 0.6667, 0.1553], ["N", 0.3333, 0.1667, 0.1553], ["N", 0.5, 0.5, 0.1553], ["N", 0.6667, 0.8333, 0.1553], ["N", 0.5, 0.0, 0.1553], ["N", 0.6667, 0.3333, 0.1553], ["N", 0.8333, 0.6667, 0.1553], ["N", 0.8333, 0.1667, 0.1553], ["Ga", 0.0, 0.5, 0.1914], ["Ga", 0.1667, 0.8333, 0.1914], ["Ga", 0.0, 0.0, 0.1914], ["Ga", 0.1667, 0.3333, 0.1914], ["Ga", 0.3333, 0.6667, 0.1914], ["Ga", 0.3333, 0.1667, 0.1914], ["Ga", 0.5, 0.5, 0.1914], ["Ga", 0.6667, 0.8333, 0.1914], ["Ga", 0.5, 0.0, 0.1914], ["Ga", 0.6667, 0.3333, 0.1914], ["Ga", 0.8333, 0.6667, 0.1914], ["Ga", 0.8333, 0.1667, 0.1914], ["N", 0.1667, 0.6667, 0.2032], ["N", 0.3333, 1.0, 0.2032], ["N", 0.1667, 0.1667, 0.2032], ["N", 0.3333, 0.5, 0.2032], ["N", 0.5, 0.8333, 0.2032], ["N", 0.5, 0.3333, 0.2032], ["N", 0.6667, 0.6667, 0.2032], ["N", 0.8333, 1.0, 0.2032], ["N", 0.6667, 0.1667, 0.2032], ["N", 0.8333, 0.5, 0.2032], ["N", 0.0, 0.8333, 0.2032], ["N", 1.0, 0.3333, 0.2032], ["H", 0.3333, 1.0, 0.222], ["H", 0.1667, 0.1667, 0.222], ["H", 0.3333, 0.5, 0.222], ["H", 0.5, 0.8333, 0.222], ["H", 0.6667, 0.6667, 0.222], ["H", 0.6667, 0.1667, 0.222], ["H", 0.8333, 0.5, 0.222], ["H", 0.0, 0.8333, 0.222], ["H", 1.0, 0.3333, 0.222], ["O", 0.272, 0.0332, 0.6971], ["Sr", 0.5314, 0.7718, 0.6548], ["Sr", 0.6626, 0.4541, 0.6831], ["Sr", 0.8249, 0.2519, 0.6934], ["Sr", 0.1961, 0.8141, 0.6286], ["O", 0.6559, 0.3267, 0.5518], ["O", 0.4334, 0.3461, 0.5975], ["O", 0.3565, 0.6693, 0.9656], ["Sr", 0.545, 0.1128, 0.7693], ["O", 0.6814, 0.397, 0.7612], ["O", 0.0195, 0.0143, 0.5511], ["Sr", 0.2211, 0.4115, 0.6326], ["O", 0.9509, 0.3978, 0.9138], ["Sr", 0.5343, 0.8558, 0.7199], ["Sr", 0.8457, 0.9945, 0.5788], ["Mg", 0.485, 0.3304, 0.5634], ["Sr", 0.528, 0.9061, 0.5893], ["Sr", 0.5901, 0.2586, 0.6126], ["O", 0.3605, 0.9827, 0.5983], ["Sr", 0.8658, 0.5348, 0.8892], ["O", 0.3657, 0.5271, 0.668], ["O", 0.4532, 0.4078, 0.7164], ["O", 0.9635, 0.5116, 0.9681], ["O", 0.392, 0.6461, 0.7839], ["O", 0.1556, 0.5726, 0.6159], ["Mg", 0.9996, 0.496, 0.8444], ["O", 0.1722, 0.8431, 0.55], ["O", 0.1692, 0.8134, 0.9624], ["O", 0.6414, 0.7309, 0.6951], ["O", 0.3356, 0.6079, 0.722], ["O", 0.6574, 0.8329, 0.5541], ["Sr", 0.4848, 0.0732, 0.6773], ["O", 0.3345, 0.8169, 0.6648], ["Sr", 0.9373, 0.1379, 0.817], ["O", 0.7796, 0.023, 0.9088], ["O", 0.6609, 0.2959, 0.6544], ["O", 0.9719, 0.0002, 0.6816], ["Sr", 0.6281, 0.9213, 0.943], ["Sr", 0.9206, 0.4744, 0.6428], ["Sr", 0.9495, 0.3305, 0.5873], ["Sr", 0.2321, 0.6869, 0.7577], ["O", 0.7831, 0.0111, 0.7282], ["Sr", 0.248, 0.4967, 0.8167], ["Mg", 0.5311, 0.311, 0.735], ["Mg", 0.7871, 0.933, 0.6946], ["O", 0.0946, 0.391, 0.8547], ["Sr", 0.7714, 0.3453, 0.9452], ["O", 0.011, 0.4531, 0.7524], ["O", 0.7307, 0.0366, 0.8476], ["Sr", 0.2729, 0.0509, 0.9483], ["O", 0.0342, 0.99, 0.963], ["O", 0.8418, 0.6723, 0.5522], ["Sr", 0.8234, 0.6994, 0.6145], ["Sr", 0.1969, 0.1977, 0.6998], ["O", 0.6354, 0.27, 0.7102], ["Sr", 0.1938, 0.1312, 0.5891], ["O", 0.8185, 0.4745, 0.6003], ["Sr", 0.2344, 0.805, 0.8315], ["O", 0.5034, 0.4855, 0.5473], ["O", 0.7374, 0.5408, 0.9256], ["O", 0.8017, 0.1482, 0.9646], ["Sr", 0.5483, 0.8405, 0.8088], ["Sr", 0.3206, 0.4368, 0.7531], ["Sr", 0.1393, 0.5114, 0.9442], ["Mg", 0.6801, 0.1672, 0.5594], ["Sr", 0.9076, 0.7236, 0.9529], ["O", 0.3729, 0.1572, 0.7528], ["O", 0.5066, 0.0062, 0.5501], ["O", 0.157, 0.2951, 0.7927], ["O", 0.0214, 0.8794, 0.5968], ["O", 0.1111, 0.1642, 0.7405], ["O", 0.3344, 0.1596, 0.5509], ["Sr", 0.9375, 0.2047, 0.7578], ["Sr", 0.1847, 0.1121, 0.7791], ["O", 0.4705, 0.9958, 0.9627], ["O", 0.0812, 0.5864, 0.8128], ["O", 0.7811, 0.198, 0.7955], ["O", 0.6935, 0.7722, 0.9665], ["O", 0.4411, 0.9864, 0.8097], ["Sr", 0.5448, 0.5154, 0.9498], ["Sr", 0.8899, 0.2295, 0.8788], ["O", 0.9666, 0.7098, 0.647], ["O", 0.7098, 0.1383, 0.5945], ["O", 0.3393, 0.6561, 0.554], ["O", 0.8065, 0.3729, 0.856], ["Mg", 0.2743, 0.9807, 0.7316], ["O", 0.0215, 0.3289, 0.6625], ["Sr", 0.0486, 0.8265, 0.6858], ["O", 0.9302, 0.9811, 0.7867], ["Mg", 0.3361, 0.8118, 0.9487], ["O", 0.9784, 0.4878, 0.5521], ["O", 0.0815, 0.664, 0.8667], ["O", 0.4036, 0.731, 0.8477], ["Mg", 0.4554, 0.5627, 0.7002], ["O", 0.0431, 0.2014, 0.6087], ["Sr", 0.8725, 0.4416, 0.7877], ["Sr", 0.9008, 0.0918, 0.6454], ["Sr", 0.1624, 0.6617, 0.5746], ["O", 0.1502, 0.3305, 0.9637], ["Sr", 0.1879, 0.5794, 0.6852], ["Mg", 0.8156, 0.4986, 0.5647], ["Sr", 0.8821, 0.5396, 0.7323], ["O", 0.6983, 0.5005, 0.9791], ["O", 0.6846, 0.0085, 0.6757], ["O", 0.3996, 0.9155, 0.7435], ["Mg", 0.3415, 0.9987, 0.5626], ["Sr", 0.917, 0.9089, 0.7453], ["Sr", 0.2424, 0.6053, 0.8812], ["Sr", 0.5071, 0.62, 0.5772], ["Mg", 0.0066, 0.8423, 0.5619], ["O", 0.0697, 0.8066, 0.7362], ["Sr", 0.5976, 0.8759, 0.8784], ["Sr", 0.6421, 0.1745, 0.8311], ["O", 0.4005, 0.2564, 0.9684], ["Sr", 0.971, 0.14, 0.9402], ["O", 0.3922, 0.7827, 0.9156], ["O", 0.8526, 0.177, 0.5506], ["O", 0.6508, 0.8007, 0.6138], ["O", 0.9247, 0.5246, 0.6907]]}, "structure_after_r2scan": {"lattice_angstrom": [[9.567, 5.524, 0.0], [-9.567, 5.524, 0.0], [0.0, 0.0, 54.285]], "sites_fractional": [["Ga", 0.9986, 0.5012, 0.5187], ["Ga", 0.165, 0.8325, 0.5159], ["Ga", 0.0007, 0.005, 0.5172], ["Ga", 0.1699, 0.3372, 0.5104], ["Ga", 0.3362, 0.669, 0.5203], ["Ga", 0.3323, 0.1652, 0.5168], ["Ga", 0.5017, 0.501, 0.5149], ["Ga", 0.665, 0.8342, 0.5204], ["Ga", 0.5008, 0.9983, 0.5162], ["Ga", 0.6647, 0.3344, 0.5163], ["Ga", 0.8303, 0.6691, 0.5174], ["Ga", 0.8399, 0.1676, 0.5175], ["N", 0.1674, 0.6649, 0.5061], ["N", 0.3335, 0.9997, 0.5047], ["N", 0.1688, 0.1693, 0.5045], ["N", 0.3347, 0.5054, 0.5046], ["N", 0.4996, 0.8315, 0.5058], ["N", 0.4985, 0.3302, 0.5041], ["N", 0.6672, 0.6712, 0.5051], ["N", 0.8318, 0.999, 0.5055], ["N", 0.6704, 0.1688, 0.5056], ["N", 0.8327, 0.5014, 0.5056], ["N", 0.999, 0.8356, 0.5051], ["N", 0.0021, 0.3373, 0.505], ["Ga", 0.1674, 0.6661, 0.47], ["Ga", 0.3336, 0.9997, 0.4691], ["Ga", 0.1669, 0.165, 0.4684], ["Ga", 0.3352, 0.5033, 0.4685], ["Ga", 0.5003, 0.8324, 0.47], ["Ga", 0.5, 0.3325, 0.4688], ["Ga", 0.668, 0.669, 0.4695], ["Ga", 0.832, 0.9987, 0.4698], ["Ga", 0.667, 0.1669, 0.4695], ["Ga", 0.8334, 0.5007, 0.4696], ["Ga", 0.9994, 0.8332, 0.4694], ["Ga", 0.9981, 0.334, 0.4687], ["N", 0.0, 0.5, 0.4572], ["N", 0.1667, 0.8333, 0.4572], ["N", 0.0, 0.0, 0.4572], ["N", 0.1667, 0.3333, 0.4572], ["N", 0.3333, 0.6667, 0.4572], ["N", 0.3333, 0.1667, 0.4572], ["N", 0.5, 0.5, 0.4572], ["N", 0.6667, 0.8333, 0.4572], ["N", 0.5, 0.0, 0.4572], ["N", 0.6667, 0.3333, 0.4572], ["N", 0.8333, 0.6667, 0.4572], ["N", 0.8333, 0.1667, 0.4572], ["Ga", 0.0, 0.5, 0.4212], ["Ga", 0.1667, 0.8333, 0.4212], ["Ga", 0.0, 0.0, 0.4212], ["Ga", 0.1667, 0.3333, 0.4212], ["Ga", 0.3333, 0.6667, 0.4212], ["Ga", 0.3333, 0.1667, 0.4212], ["Ga", 0.5, 0.5, 0.4212], ["Ga", 0.6667, 0.8333, 0.4212], ["Ga", 0.5, 0.0, 0.4212], ["Ga", 0.6667, 0.3333, 0.4212], ["Ga", 0.8333, 0.6667, 0.4212], ["Ga", 0.8333, 0.1667, 0.4212], ["N", 0.1667, 0.6667, 0.4094], ["N", 0.3333, 1.0, 0.4094], ["N", 0.1667, 0.1667, 0.4094], ["N", 0.3333, 0.5, 0.4094], ["N", 0.5, 0.8333, 0.4094], ["N", 0.5, 0.3333, 0.4094], ["N", 0.6667, 0.6667, 0.4094], ["N", 0.8333, 1.0, 0.4094], ["N", 0.6667, 0.1667, 0.4094], ["N", 0.8333, 0.5, 0.4094], ["N", 0.0, 0.8333, 0.4094], ["N", 1.0, 0.3333, 0.4094], ["Ga", 0.1667, 0.6667, 0.3733], ["Ga", 0.3333, 1.0, 0.3733], ["Ga", 0.1667, 0.1667, 0.3733], ["Ga", 0.3333, 0.5, 0.3733], ["Ga", 0.5, 0.8333, 0.3733], ["Ga", 0.5, 0.3333, 0.3733], ["Ga", 0.6667, 0.6667, 0.3733], ["Ga", 0.8333, 1.0, 0.3733], ["Ga", 0.6667, 0.1667, 0.3733], ["Ga", 0.8333, 0.5, 0.3733], ["Ga", 0.0, 0.8333, 0.3733], ["Ga", 1.0, 0.3333, 0.3733], ["N", 0.0, 0.5, 0.3615], ["N", 0.1667, 0.8333, 0.3615], ["N", 0.0, 0.0, 0.3615], ["N", 0.1667, 0.3333, 0.3615], ["N", 0.3333, 0.6667, 0.3615], ["N", 0.3333, 0.1667, 0.3615], ["N", 0.5, 0.5, 0.3615], ["N", 0.6667, 0.8333, 0.3615], ["N", 0.5, 0.0, 0.3615], ["N", 0.6667, 0.3333, 0.3615], ["N", 0.8333, 0.6667, 0.3615], ["N", 0.8333, 0.1667, 0.3615], ["Ga", 0.0, 0.5, 0.3255], ["Ga", 0.1667, 0.8333, 0.3255], ["Ga", 0.0, 0.0, 0.3255], ["Ga", 0.1667, 0.3333, 0.3255], ["Ga", 0.3333, 0.6667, 0.3255], ["Ga", 0.3333, 0.1667, 0.3255], ["Ga", 0.5, 0.5, 0.3255], ["Ga", 0.6667, 0.8333, 0.3255], ["Ga", 0.5, 0.0, 0.3255], ["Ga", 0.6667, 0.3333, 0.3255], ["Ga", 0.8333, 0.6667, 0.3255], ["Ga", 0.8333, 0.1667, 0.3255], ["N", 0.1667, 0.6667, 0.3137], ["N", 0.3333, 1.0, 0.3137], ["N", 0.1667, 0.1667, 0.3137], ["N", 0.3333, 0.5, 0.3137], ["N", 0.5, 0.8333, 0.3137], ["N", 0.5, 0.3333, 0.3137], ["N", 0.6667, 0.6667, 0.3137], ["N", 0.8333, 1.0, 0.3137], ["N", 0.6667, 0.1667, 0.3137], ["N", 0.8333, 0.5, 0.3137], ["N", 0.0, 0.8333, 0.3137], ["N", 1.0, 0.3333, 0.3137], ["H", 0.3333, 1.0, 0.2949], ["H", 0.1667, 0.1667, 0.2949], ["H", 0.3333, 0.5, 0.2949], ["H", 0.5, 0.8333, 0.2949], ["H", 0.6667, 0.6667, 0.2949], ["H", 0.6667, 0.1667, 0.2949], ["H", 0.8333, 0.5, 0.2949], ["H", 0.0, 0.8333, 0.2949], ["H", 1.0, 0.3333, 0.2949], ["Ga", 0.9986, 0.5, 0.0006], ["Ga", 0.1666, 0.8249, 0.9972], ["Ga", 0.0054, 0.9966, 0.9968], ["Ga", 0.1638, 0.3295, 0.997], ["Ga", 0.3419, 0.6681, 0.9988], ["Ga", 0.343, 0.1831, 0.9996], ["Ga", 0.5012, 0.497, 0.0084], ["Ga", 0.6741, 0.8264, 0.9981], ["Ga", 0.498, 0.0042, 0.9967], ["Ga", 0.67, 0.3509, 0.003], ["Ga", 0.8142, 0.6416, 0.0047], ["Ga", 0.8303, 0.166, 0.9979], ["N", 0.1728, 0.666, 0.0112], ["N", 0.329, 0.0016, 0.0096], ["N", 0.167, 0.1656, 0.0106], ["N", 0.3315, 0.4962, 0.0114], ["N", 0.5091, 0.84, 0.01], ["N", 0.5012, 0.3327, 0.0157], ["N", 0.6639, 0.6667, 0.0151], ["N", 0.838, 0.9995, 0.0098], ["N", 0.6635, 0.1725, 0.0098], ["N", 0.8408, 0.4961, 0.0163], ["N", 0.9927, 0.8201, 0.009], ["N", 0.9991, 0.3309, 0.0108], ["Ga", 0.1672, 0.6669, 0.0472], ["Ga", 0.3329, 0.0, 0.0465], ["Ga", 0.1663, 0.1668, 0.0468], ["Ga", 0.3298, 0.4993, 0.0481], ["Ga", 0.5018, 0.835, 0.0465], ["Ga", 0.4996, 0.331, 0.0504], ["Ga", 0.6675, 0.6692, 0.0501], ["Ga", 0.8346, 0.0003, 0.0464], ["Ga", 0.6662, 0.1666, 0.0468], ["Ga", 0.8348, 0.4991, 0.0505], ["Ga", 0.0006, 0.833, 0.0467], ["Ga", 0.9994, 0.3326, 0.0469], ["N", 0.0, 0.5, 0.0596], ["N", 0.1667, 0.8333, 0.0596], ["N", 0.0, 0.0, 0.0596], ["N", 0.1667, 0.3333, 0.0596], ["N", 0.3333, 0.6667, 0.0596], ["N", 0.3333, 0.1667, 0.0596], ["N", 0.5, 0.5, 0.0596], ["N", 0.6667, 0.8333, 0.0596], ["N", 0.5, 0.0, 0.0596], ["N", 0.6667, 0.3333, 0.0596], ["N", 0.8333, 0.6667, 0.0596], ["N", 0.8333, 0.1667, 0.0596], ["Ga", 0.0, 0.5, 0.0957], ["Ga", 0.1667, 0.8333, 0.0957], ["Ga", 0.0, 0.0, 0.0957], ["Ga", 0.1667, 0.3333, 0.0957], ["Ga", 0.3333, 0.6667, 0.0957], ["Ga", 0.3333, 0.1667, 0.0957], ["Ga", 0.5, 0.5, 0.0957], ["Ga", 0.6667, 0.8333, 0.0957], ["Ga", 0.5, 0.0, 0.0957], ["Ga", 0.6667, 0.3333, 0.0957], ["Ga", 0.8333, 0.6667, 0.0957], ["Ga", 0.8333, 0.1667, 0.0957], ["N", 0.1667, 0.6667, 0.1075], ["N", 0.3333, 1.0, 0.1075], ["N", 0.1667, 0.1667, 0.1075], ["N", 0.3333, 0.5, 0.1075], ["N", 0.5, 0.8333, 0.1075], ["N", 0.5, 0.3333, 0.1075], ["N", 0.6667, 0.6667, 0.1075], ["N", 0.8333, 1.0, 0.1075], ["N", 0.6667, 0.1667, 0.1075], ["N", 0.8333, 0.5, 0.1075], ["N", 0.0, 0.8333, 0.1075], ["N", 1.0, 0.3333, 0.1075], ["Ga", 0.1667, 0.6667, 0.1435], ["Ga", 0.3333, 1.0, 0.1435], ["Ga", 0.1667, 0.1667, 0.1435], ["Ga", 0.3333, 0.5, 0.1435], ["Ga", 0.5, 0.8333, 0.1435], ["Ga", 0.5, 0.3333, 0.1435], ["Ga", 0.6667, 0.6667, 0.1435], ["Ga", 0.8333, 1.0, 0.1435], ["Ga", 0.6667, 0.1667, 0.1435], ["Ga", 0.8333, 0.5, 0.1435], ["Ga", 0.0, 0.8333, 0.1435], ["Ga", 1.0, 0.3333, 0.1435], ["N", 0.0, 0.5, 0.1553], ["N", 0.1667, 0.8333, 0.1553], ["N", 0.0, 0.0, 0.1553], ["N", 0.1667, 0.3333, 0.1553], ["N", 0.3333, 0.6667, 0.1553], ["N", 0.3333, 0.1667, 0.1553], ["N", 0.5, 0.5, 0.1553], ["N", 0.6667, 0.8333, 0.1553], ["N", 0.5, 0.0, 0.1553], ["N", 0.6667, 0.3333, 0.1553], ["N", 0.8333, 0.6667, 0.1553], ["N", 0.8333, 0.1667, 0.1553], ["Ga", 0.0, 0.5, 0.1914], ["Ga", 0.1667, 0.8333, 0.1914], ["Ga", 0.0, 0.0, 0.1914], ["Ga", 0.1667, 0.3333, 0.1914], ["Ga", 0.3333, 0.6667, 0.1914], ["Ga", 0.3333, 0.1667, 0.1914], ["Ga", 0.5, 0.5, 0.1914], ["Ga", 0.6667, 0.8333, 0.1914], ["Ga", 0.5, 0.0, 0.1914], ["Ga", 0.6667, 0.3333, 0.1914], ["Ga", 0.8333, 0.6667, 0.1914], ["Ga", 0.8333, 0.1667, 0.1914], ["N", 0.1667, 0.6667, 0.2032], ["N", 0.3333, 1.0, 0.2032], ["N", 0.1667, 0.1667, 0.2032], ["N", 0.3333, 0.5, 0.2032], ["N", 0.5, 0.8333, 0.2032], ["N", 0.5, 0.3333, 0.2032], ["N", 0.6667, 0.6667, 0.2032], ["N", 0.8333, 1.0, 0.2032], ["N", 0.6667, 0.1667, 0.2032], ["N", 0.8333, 0.5, 0.2032], ["N", 0.0, 0.8333, 0.2032], ["N", 1.0, 0.3333, 0.2032], ["H", 0.3333, 1.0, 0.222], ["H", 0.1667, 0.1667, 0.222], ["H", 0.3333, 0.5, 0.222], ["H", 0.5, 0.8333, 0.222], ["H", 0.6667, 0.6667, 0.222], ["H", 0.6667, 0.1667, 0.222], ["H", 0.8333, 0.5, 0.222], ["H", 0.0, 0.8333, 0.222], ["H", 1.0, 0.3333, 0.222], ["O", 0.2554, 0.0353, 0.6966], ["Sr", 0.5253, 0.7682, 0.6559], ["Sr", 0.6444, 0.4486, 0.6856], ["Sr", 0.806, 0.2514, 0.696], ["Sr", 0.2021, 0.8041, 0.6326], ["O", 0.6572, 0.332, 0.5517], ["O", 0.4303, 0.3408, 0.5969], ["O", 0.3576, 0.6671, 0.9655], ["Sr", 0.5298, 0.1074, 0.7701], ["O", 0.6795, 0.3929, 0.7599], ["O", 0.0175, 0.0195, 0.5503], ["Sr", 0.2107, 0.4132, 0.6353], ["O", 0.9482, 0.4015, 0.9143], ["Sr", 0.5032, 0.8703, 0.7164], ["Sr", 0.8455, 0.9974, 0.5791], ["Mg", 0.4821, 0.3289, 0.563], ["Sr", 0.5284, 0.9061, 0.5889], ["Sr", 0.5951, 0.2732, 0.6126], ["O", 0.3359, 0.9433, 0.5972], ["Sr", 0.8691, 0.5395, 0.8896], ["O", 0.3571, 0.5243, 0.6713], ["O", 0.4552, 0.4161, 0.7183], ["O", 0.9604, 0.5137, 0.9683], ["O", 0.4004, 0.6415, 0.7871], ["O", 0.1462, 0.5699, 0.6175], ["Mg", 0.0063, 0.4987, 0.8452], ["O", 0.1642, 0.8417, 0.5498], ["O", 0.1717, 0.8124, 0.9623], ["O", 0.6334, 0.7475, 0.6973], ["O", 0.3307, 0.6111, 0.7251], ["O", 0.6573, 0.8348, 0.5539], ["Sr", 0.4709, 0.0803, 0.6757], ["O", 0.3345, 0.8092, 0.6696], ["Sr", 0.9327, 0.146, 0.8169], ["O", 0.786, 0.0257, 0.9088], ["O", 0.6494, 0.3072, 0.6544], ["O", 0.956, 0.0119, 0.6823], ["Sr", 0.6329, 0.9251, 0.943], ["Sr", 0.91, 0.4791, 0.6456], ["Sr", 0.9477, 0.3383, 0.5883], ["Sr", 0.2396, 0.6795, 0.762], ["O", 0.7615, 0.0385, 0.7265], ["Sr", 0.2569, 0.4915, 0.8192], ["Mg", 0.5219, 0.3058, 0.7355], ["Mg", 0.7705, 0.9491, 0.6944], ["O", 0.101, 0.3955, 0.8571], ["Sr", 0.768, 0.3459, 0.9456], ["O", 0.0056, 0.4724, 0.7546], ["O", 0.7335, 0.0416, 0.8486], ["Sr", 0.2745, 0.0503, 0.9485], ["O", 0.0362, 0.9898, 0.9629], ["O", 0.8374, 0.6736, 0.5514], ["Sr", 0.8218, 0.7069, 0.6162], ["Sr", 0.1844, 0.2058, 0.7001], ["O", 0.5957, 0.2405, 0.7089], ["Sr", 0.1871, 0.1357, 0.5891], ["O", 0.8181, 0.4827, 0.6007], ["Sr", 0.247, 0.8026, 0.8323], ["O", 0.488, 0.4794, 0.5472], ["O", 0.7367, 0.5452, 0.9254], ["O", 0.8037, 0.1522, 0.9644], ["Sr", 0.5627, 0.8416, 0.8092], ["Sr", 0.3221, 0.4267, 0.7554], ["Sr", 0.1352, 0.5121, 0.9448], ["Mg", 0.6786, 0.171, 0.5598], ["Sr", 0.908, 0.722, 0.9533], ["O", 0.3587, 0.1611, 0.7539], ["O", 0.505, 0.011, 0.5501], ["O", 0.1578, 0.2891, 0.7949], ["O", 0.998, 0.8914, 0.5957], ["O", 0.095, 0.179, 0.7407], ["O", 0.3318, 0.157, 0.5508], ["Sr", 0.9228, 0.221, 0.758], ["Sr", 0.1523, 0.0944, 0.7769], ["O", 0.4734, 0.9981, 0.9626], ["O", 0.089, 0.5838, 0.8136], ["O", 0.7787, 0.2124, 0.7968], ["O", 0.6939, 0.7743, 0.9663], ["O", 0.4479, 0.9809, 0.8105], ["Sr", 0.5447, 0.5212, 0.9501], ["Sr", 0.8918, 0.2327, 0.8797], ["O", 0.9733, 0.7201, 0.6479], ["O", 0.7051, 0.1429, 0.5949], ["O", 0.3384, 0.6607, 0.5541], ["O", 0.8112, 0.3782, 0.8562], ["Mg", 0.2573, 0.9838, 0.7317], ["O", 0.0112, 0.3371, 0.6642], ["Sr", 0.0267, 0.8363, 0.687], ["O", 0.892, 0.9875, 0.785], ["Mg", 0.3412, 0.8126, 0.949], ["O", 0.9815, 0.4957, 0.5525], ["O", 0.086, 0.6681, 0.8674], ["O", 0.4097, 0.7289, 0.8494], ["Mg", 0.4535, 0.573, 0.7035], ["O", 0.0406, 0.2102, 0.6095], ["Sr", 0.8652, 0.4525, 0.7895], ["Sr", 0.8878, 0.1027, 0.6456], ["Sr", 0.1666, 0.6717, 0.5763], ["O", 0.1515, 0.3322, 0.9636], ["Sr", 0.1777, 0.5744, 0.6891], ["Mg", 0.8174, 0.5047, 0.5649], ["Sr", 0.8853, 0.5687, 0.7348], ["O", 0.697, 0.5007, 0.979], ["O", 0.6725, 0.0169, 0.6732], ["O", 0.3733, 0.9095, 0.7452], ["Mg", 0.3351, 0.9939, 0.5627], ["Sr", 0.8812, 0.9195, 0.7433], ["Sr", 0.2471, 0.6103, 0.8827], ["Sr", 0.5063, 0.6204, 0.5774], ["Mg", 0.9997, 0.8454, 0.5616], ["O", 0.0453, 0.8339, 0.7363], ["Sr", 0.6019, 0.8774, 0.8787], ["Sr", 0.6404, 0.1752, 0.832], ["O", 0.4, 0.2576, 0.968], ["Sr", 0.973, 0.1406, 0.9407], ["O", 0.4004, 0.7889, 0.9158], ["O", 0.8511, 0.1816, 0.5508], ["O", 0.6388, 0.7938, 0.614], ["O", 0.8989, 0.5221, 0.6933]]}, "definitions": "The barrier for holes is the channel's valence edge less the insulator's, and that for electrons is the insulator's conduction edge less the channel's. By our own rule, the glass's valence edge passes over one filled level for every 20 anions, which in oxides usually puts it 0.2 to 0.7 eV under the highest, and with nitrogen can put it further. Its conduction edge passes over up to as many empty levels that are spread over fewer than ten atoms.", "run_times": ["r²SCAN and HSE06 on the channel's crystal (4 atoms): 11 s on 16 vCPUs (Intel Xeon).", "melt, quench and vibrations of the glass with PET-MAD, 6 runs (110 atoms): 1,701 to 2,383 s each on 4 vCPUs (AMD EPYC).", "r²SCAN relaxation of the glass in the DFT code, 6 runs (110 atoms): 141 to 866 s each on 16 vCPUs (AMD EPYC, Intel Xeon).", "levels of the glass in the DFT code, once with HSE06 and twice with dielectric-dependent PBE0, 6 runs (110 atoms): 374 to 1,524 s each on 16 vCPUs (AMD EPYC, Intel Xeon).", "melt and quench of the insulator on the channel with PET-MAD, 10 runs (287 atoms): 663 to 1,899 s each on 16 vCPUs (AMD EPYC, Intel Xeon).", "r²SCAN relaxation of the stack in the DFT code, 10 runs (377 atoms): 468 to 1,275 s each on 16 vCPUs (AMD EPYC, Intel Xeon)."]}